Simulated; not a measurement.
{"material": "amorphous Al₂O₃", "defect": "Br in place of O", "method": "These results are calculated by density functional theory, in the hybrid HSE06 unless a key names another functional. The film is modelled by 6 periodic cells, with no surface, which were chosen from 8 for a low energy and a wide gap. First the learned potential PET-MAD-S 1.6 quenched them from the melt at about 60 K/ps, with springs to keep hot anions from pairing. r²SCAN then aged each by keeping whichever of over 100 local disturbances lowered it, and r²SCAN+rVV10 relaxed it to zero stress. Plain r²SCAN then relaxed its atoms once more. Each site is a random O atom of a cell. The film only relaxes about the defect, and isn't melted or annealed with it, so an impurity that was there during growth may be bonded otherwise. Our plane-wave PAW DFT code relaxed each charge at fixed volume and spin, first in r²SCAN (500 eV) from distorted starts and from the neighbouring charges' structures, and then in HSE06 (450 eV) from the best of those, at the k-point (¼, ¼, ¼), with Γ too for the band edges. Spin–orbit coupling and zero-point motion are left out. Charged cells have Kumagai and Oba's correction, and vertical levels that of Gake et al., both in our own code, with the film's dielectric constants from perturbation theory in r²SCAN, at Γ in one to three of its cells.", "known_error": "In our tests, mostly on vacancies, H and main-group guests in oxides and nitrides, a site's thermodynamic level in HSE06 moved by 0.05 eV in VASP at the same structures (root mean square), by 0.2 in a cell four times as large, and by 0.2 with 60% more starts, which moved a mean of six sites by 0.1. Most hardly moved, and a few by 1 eV or more. Those starts moved HSE06's vertical levels by 0.4 eV, and formation energies in both HSE06 and r²SCAN by 0.2, apart from two sites in Si₃N₄. Where we compared them, HSE06's gaps of such cells lay from about 1.5 eV under measured ones (SiO₂ and AlN) to about 1 over (Nb₂O₅), so whether a level near an edge is in a real film's gap isn't settled.", "check_against_measurements": "In HSE06, eleven vertical levels in amorphous oxides were 0.9 eV from measured absorption, photoemission and detrapping energies (root mean square), which misses our bar of 0.6, though an absorption also has the attraction that these leave out. The error in a change was 1.2 eV, against 2.1 for predicting none. HSE06's thermodynamic levels in two silicate glasses failed against redox potentials in melts: under 80% of pairs were in order, and changes were worse than predicting none. A melt compensates each charge and these cells don't, and the errors follow the defect's charge, by about 1 eV for each unit.", "definitions": "A level is the Fermi level at which two relaxed charges are equal in energy, whatever barrier lies between them. A vertical level keeps the atoms of its first charge, and has no attraction between electron and hole. Each method's edges are its own highest filled and lowest empty levels of the same cell with nothing added. They can be tail states, and they and the film's own traps can lie on the miscoordinated atoms that a fast quench leaves. U is the level at which a charge gains an electron less that at which it loses one. It is given only at sites where every carrier is on or beside the defect, so its mean needn't be the difference of the mean levels. A carrier counts as spread if under about half of it lies in a sphere of 15 atoms' volume. So small a cell can't hold a shallow, hydrogen-like state. A state with no unpaired electron is spin-restricted. Each method has its own state of each charge, which is the lowest that it found, except that one with a spread carrier has to be 0.7 eV lower to count, and one with a carrier trapped elsewhere 0.5 eV. Charges that weren't tried can be lower, as the film itself can trap further carriers. A bond is any contact within 0.45 Å of the covalent radii's sum that no third atom bridges at over 80°. Formation energies have the Fermi level at the method's own valence edge, and exchange atoms with solid Br₂ and O₂ molecules. They leave out what the glass itself gained, where undoing the defect shows a gain. An atom's spin or share is that in its Voronoi cell.", "charges_tried": ["+1", "0", "−1"], "site": "6 of 6", "place_angstrom": [9.32, 1.2, 2.35], "bonds_of_the_O_that_was_there_in_r2scan": "Al at 1.80, Al at 1.82, Al at 1.90, Al at 2.10 Å", "the_host_cells_atoms_by_number_of_bonds_in_r2scan": {"Al": {"4": 23, "5": 18, "6": 3}, "O": {"2": 2, "3": 60, "4": 4}}, "structure_before_relaxing_made_from_the_r2scan_host": {"lattice_angstrom": [[10.379, -0.126, -0.168], [-0.122, 10.994, 0.298], [-0.164, 0.294, 10.325]], "positions_angstrom": {"Al1": [9.37, 5.5, 9.98], "Al2": [4.65, 4.14, 8.92], "Al3": [6.24, 9.67, 0.53], "Al4": [5.31, 1.0, 8.33], "Al5": [2.15, 4.43, 6.67], "Al6": [9.16, 10.41, 7.39], "Al7": [10.15, 7.38, 1.06], "Al8": [6.72, 7.25, 6.27], "Al9": [5.57, 5.66, 3.26], "Al10": [0.75, 8.6, 6.04], "Al11": [1.83, 10.7, 7.97], "Al12": [3.55, 9.36, 9.43], "Al13": [1.16, 7.33, 8.89], "Al14": [2.05, 1.73, 5.33], "Al15": [7.47, 1.43, 6.8], "Al16": [10.28, 11.08, 3.56], "Al17": [8.65, 8.2, 3.78], "Al18": [3.04, 5.98, 4.01], "Al19": [3.95, 3.55, 1.84], "Al20": [4.0, 6.62, 7.93], "Al21": [2.92, 0.42, 2.65], "Al22": [7.67, 2.97, 0.29], "Al23": [0.22, 1.63, 0.87], "Al24": [8.01, 4.48, 5.14], "Al25": [8.55, 0.62, 9.44], "Al26": [1.61, 8.7, 3.57], "Al27": [1.1, 4.72, 2.21], "Al28": [7.91, 8.29, 9.04], "Al29": [9.87, 2.8, 3.22], "Al30": [7.86, 5.78, 2.03], "Al31": [0.35, 6.05, 4.68], "Al32": [4.38, 8.55, 2.34], "Al33": [7.7, 0.39, 2.15], "Al34": [0.78, 10.07, 10.88], "Al35": [10.03, 5.36, 7.37], "Al36": [4.69, 3.72, 5.64], "Al37": [6.99, 10.04, 4.84], "Al38": [2.98, 2.4, 10.17], "Al39": [3.97, 9.02, 6.15], "Al40": [5.11, 0.81, 4.88], "Al41": [5.52, 6.89, 0.17], "Al42": [7.06, 4.31, 7.69], "Al43": [6.58, 2.65, 3.2], "Al44": [0.52, 2.28, 8.1], "O45": [4.55, 5.19, 4.71], "O46": [7.18, 8.22, 4.81], "O47": [6.41, 8.48, 9.95], "O48": [0.77, 9.97, 4.61], "O49": [6.97, 5.53, 6.29], "O50": [1.69, 1.3, 7.05], "O51": [0.57, 3.09, 1.83], "O52": [8.92, 2.34, 10.09], "O53": [8.6, 4.95, 8.4], "O54": [5.81, 9.51, 2.21], "O55": [10.44, 4.52, 3.46], "O56": [5.61, 1.06, 6.58], "O57": [8.2, 3.13, 3.87], "O58": [7.76, 3.13, 6.46], "O59": [5.17, 9.98, 5.28], "O60": [2.89, 7.78, 8.69], "O61": [2.81, 4.63, 2.67], "O62": [3.76, 3.77, 0.11], "O63": [8.71, 7.18, 10.12], "O64": [7.9, 10.87, 6.22], "O65": [0.64, 3.85, 7.33], "O66": [8.39, 4.48, 0.94], "O67": [7.63, 10.67, 0.83], "O68": [3.2, 5.08, 7.87], "O69": [5.5, 3.97, 2.48], "O70": [1.29, 2.3, 9.73], "O71": [0.74, 8.18, -0.24], "O72": [4.92, 7.58, 6.72], "O73": [1.93, 5.6, 5.42], "O74": [5.42, 2.56, 4.56], "O75": [4.33, 7.06, 3.25], "O76": [6.41, 3.8, 9.38], "O77": [3.05, 9.62, 2.83], "O78": [6.94, 1.99, 1.59], "O79": [3.31, 0.85, 4.36], "O80": [7.06, 1.18, 8.53], "O81": [4.19, 8.06, 0.6], "O82": [9.46, 1.14, 7.66], "O83": [2.98, 3.16, 5.77], "O84": [8.5, 10.0, 3.59], "O85": [2.47, 8.45, 5.41], "O86": [6.21, 6.28, 1.62], "O87": [0.34, 5.85, 1.19], "O88": [2.14, 10.47, 9.74], "O89": [10.05, 7.63, 4.68], "O90": [1.61, 6.89, 3.4], "O91": [10.93, 8.78, 1.91], "O92": [3.58, 1.74, 1.61], "O93": [5.32, 3.91, 7.24], "O94": [10.02, 11.2, 10.48], "O95": [4.12, 2.17, 8.88], "O96": [3.39, 10.0, 7.56], "O97": [0.5, 5.73, 9.14], "O98": [4.87, 10.58, 9.69], "O99": [1.16, 11.48, 2.37], "O100": [6.63, 0.63, 3.67], "O101": [5.1, 6.08, 9.18], "O102": [7.79, 7.94, 7.4], "O103": [0.53, 7.24, 7.24], "O104": [0.4, 9.88, 7.29], "O105": [7.31, 5.49, 3.72], "O106": [0.53, 1.77, 4.43], "O107": [8.49, 9.93, 8.92], "O108": [8.81, 7.24, 2.33], "O109": [9.52, 5.26, 5.68], "Br110": [9.32, 1.2, 2.35]}}, "gap_in_hse06_ev": 5.28, "gap_in_r2scan_ev": 4.16, "levels": [{"charges": "+1/0", "above_valence_edge_in_hse06_ev": 4.04, "below_conduction_edge_in_hse06_ev": 1.24, "above_valence_edge_in_r2scan_ev": 3.01, "notes_on_hse06": ["Here the spin changes on the atoms beside the Br, and hardly on the Br itself."]}, {"charges": "0/−1", "above_valence_edge_in_hse06_ev": 3.48, "below_conduction_edge_in_hse06_ev": 1.79, "above_valence_edge_in_r2scan_ev": 2.72, "notes_on_hse06": ["Here the spin changes on the atoms beside the Br, and hardly on the Br itself."]}, {"charges": "+1/−1", "above_valence_edge_in_hse06_ev": 3.76, "below_conduction_edge_in_hse06_ev": 1.52, "above_valence_edge_in_r2scan_ev": 2.87}], "vertical_levels": [{"from_charge": "0", "to_charge": "+1", "above_valence_edge_in_hse06_ev": 1.17, "below_conduction_edge_in_hse06_ev": 4.11}, {"from_charge": "0", "to_charge": "−1", "above_valence_edge_in_hse06_ev": 5.03, "below_conduction_edge_in_hse06_ev": 0.25}], "u_by_charge_in_hse06_ev": {"0": -0.55}, "states_in_hse06": [{"charge": "+1", "unpaired_electrons": 0, "lowest_of_the_charges_tried_at_fermi_levels": "below 3.76 eV", "formation_energy_in_r2scan_ev": 4.81, "correction_included_in_hse06_ev": 0.35, "bonds_of_the_added_Br": "Al at 2.19, Al at 2.38, Al at 2.42, Al at 2.62 Å", "unpaired_electrons_tried_in_either_method": [0], "starts": {"HSE06": 1, "r²SCAN": 8}, "largest_force_ev_per_angstrom": 0.023, "relaxed_positions_of_atoms_that_moved_over_0.15_angstrom": {"Al3": [6.12, 9.68, 0.28], "Al8": [6.68, 7.16, 6.47], "Al14": [2.22, 1.87, 5.41], "Al16": [10.94, 11.32, 3.72], "Al17": [8.43, 8.05, 3.85], "Al21": [3.16, 0.44, 2.56], "Al23": [0.32, 1.71, 0.75], "Al29": [9.93, 2.99, 3.34], "Al33": [6.96, -0.02, 2.08], "Al37": [6.85, 9.92, 4.93], "O46": [7.11, 8.1, 5.07], "O54": [5.47, 9.87, 1.94], "O63": [8.64, 7.1, 10.26], "O67": [7.48, 10.63, 0.73], "O71": [0.6, 8.15, -0.3], "O78": [6.81, 1.9, 1.6], "O83": [3.09, 3.27, 5.83], "O84": [7.73, 9.62, 3.39], "O92": [3.74, 1.8, 1.57], "O96": [3.27, 9.92, 7.49], "O98": [4.8, 10.57, 9.46], "O99": [1.39, 11.64, 2.36], "O100": [6.42, 0.63, 3.7], "O102": [7.85, 7.74, 7.55], "O106": [0.74, 1.99, 4.48], "Br110": [9.12, 0.85, 2.55]}}, {"charge": "0", "unpaired_electrons": 1, "carriers": "on or beside the defect", "formation_energy_in_r2scan_ev": 7.82, "bonds_of_the_added_Br": "Al at 2.30, Al at 2.47, Al at 2.48, Al at 2.54 Å", "atoms_with_most_spin": [{"atom": "Al16", "spin": 0.52, "from_the_added_atom_angstrom": 2.3, "bonds": "O at 1.70, O at 1.80, Br at 2.30 Å"}, {"atom": "O64", "spin": 0.1, "from_the_added_atom_angstrom": 3.9, "bonds": "Al at 1.80, Al at 1.83, Al at 1.86 Å"}], "unpaired_electrons_tried_in_either_method": [1], "starts": {"HSE06": 1, "r²SCAN": 15}, "largest_force_ev_per_angstrom": 0.02, "relaxed_positions_of_atoms_that_moved_over_0.15_angstrom": {"Al2": [4.58, 3.99, 9.04], "Al3": [6.16, 9.61, 0.3], "Al5": [2.14, 4.58, 6.62], "Al6": [9.19, 10.49, 7.26], "Al7": [10.28, 7.39, 1.16], "Al8": [6.69, 7.12, 6.44], "Al10": [0.84, 8.43, 6.24], "Al13": [1.17, 7.25, 9.03], "Al14": [2.27, 1.92, 5.36], "Al16": [10.33, 11.27, 4.67], "Al17": [8.54, 8.13, 3.87], "Al21": [2.77, 0.38, 2.71], "Al23": [0.36, 1.67, 0.55], "Al26": [1.55, 8.84, 3.56], "Al29": [9.99, 2.95, 3.27], "Al31": [0.34, 6.19, 4.55], "Al33": [7.06, 0.02, 2.06], "Al34": [0.88, 10.22, 10.92], "Al36": [4.8, 3.88, 5.69], "Al37": [6.86, 9.93, 4.91], "Al38": [2.89, 2.16, 10.41], "Al44": [0.54, 2.36, 7.93], "O46": [7.21, 8.11, 5.08], "O48": [1.27, 10.59, 4.1], "O49": [6.84, 5.39, 6.29], "O54": [5.6, 9.8, 1.98], "O62": [3.68, 3.65, 0.2], "O63": [8.76, 7.21, 10.28], "O65": [0.6, 3.94, 7.16], "O67": [7.52, 10.6, 0.69], "O70": [1.3, 2.47, 9.52], "O73": [1.91, 5.78, 5.39], "O74": [5.55, 2.69, 4.65], "O79": [3.39, 0.97, 4.41], "O82": [9.49, 1.19, 7.51], "O83": [3.08, 3.37, 5.78], "O84": [7.82, 9.66, 3.41], "O89": [10.19, 7.99, 4.67], "O92": [3.71, 1.8, 1.91], "O93": [5.27, 3.81, 7.37], "O94": [10.01, 11.2, 10.27], "O95": [4.1, 2.06, 9.08], "O98": [4.88, 10.49, 9.45], "O99": [1.75, 11.54, 1.42], "O102": [7.84, 7.55, 7.59], "O106": [0.68, 2.1, 4.59], "O107": [8.48, 9.91, 8.74], "O108": [9.03, 7.05, 2.56], "O109": [9.46, 5.45, 5.59], "Br110": [9.41, 0.72, 2.38]}}, {"charge": "−1", "unpaired_electrons": 0, "carriers": "on or beside the defect", "lowest_of_the_charges_tried_at_fermi_levels": "above 3.76 eV", "formation_energy_in_r2scan_ev": 10.54, "correction_included_in_hse06_ev": 0.06, "bonds_of_the_added_Br": "Al at 2.37, Al at 2.46, Al at 2.46, Al at 2.52 Å", "shortest_new_or_shortened_unbridged_contacts_between_the_films_cations": ["Al6–Al16 at 2.62 Å"], "unpaired_electrons_tried_in_either_method": [0, 2], "starts": {"HSE06": 1, "r²SCAN": 31}, "largest_force_ev_per_angstrom": 0.027, "relaxed_positions_of_atoms_that_moved_over_0.15_angstrom": {"Al2": [4.57, 4.0, 9.05], "Al3": [6.21, 9.62, 0.29], "Al6": [9.24, 10.54, 7.06], "Al7": [10.27, 7.41, 1.15], "Al8": [6.67, 7.11, 6.42], "Al10": [0.8, 8.47, 6.27], "Al14": [2.25, 1.89, 5.38], "Al16": [10.31, 11.18, 4.77], "Al21": [2.75, 0.38, 2.73], "Al23": [0.35, 1.65, 0.56], "Al25": [8.54, 0.57, 9.3], "Al26": [1.56, 8.85, 3.57], "Al29": [10.01, 2.92, 3.3], "Al31": [0.35, 6.18, 4.58], "Al33": [7.09, 0.02, 2.04], "Al34": [0.9, 10.22, 10.93], "Al36": [4.8, 3.86, 5.69], "Al37": [6.84, 9.95, 4.91], "Al38": [2.87, 2.16, 10.43], "Al44": [0.52, 2.34, 7.95], "O46": [7.2, 8.11, 5.08], "O48": [1.27, 10.6, 4.07], "O49": [6.83, 5.38, 6.28], "O54": [5.62, 9.79, 1.95], "O62": [3.67, 3.66, 0.2], "O63": [8.79, 7.25, 10.24], "O64": [7.62, 10.89, 6.24], "O65": [0.6, 3.92, 7.18], "O67": [7.57, 10.6, 0.66], "O70": [1.29, 2.47, 9.54], "O71": [0.88, 8.17, -0.12], "O74": [5.56, 2.69, 4.65], "O79": [3.39, 0.98, 4.41], "O83": [3.08, 3.34, 5.8], "O84": [7.79, 9.67, 3.41], "O85": [2.36, 8.59, 5.41], "O89": [10.18, 7.94, 4.68], "O92": [3.7, 1.8, 1.91], "O93": [5.26, 3.84, 7.37], "O94": [10.02, 11.18, 10.25], "O95": [4.09, 2.07, 9.1], "O98": [4.89, 10.48, 9.46], "O99": [1.74, 11.55, 1.43], "O100": [6.45, 0.66, 3.66], "O102": [7.82, 7.5, 7.59], "O104": [0.51, 9.76, 7.44], "O106": [0.69, 2.08, 4.59], "O107": [8.49, 9.93, 8.61], "O108": [8.99, 7.09, 2.53], "O109": [9.46, 5.41, 5.6], "Br110": [9.43, 0.71, 2.39]}}]}